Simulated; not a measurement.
{"step": "H2* + O* → OH* + H*", "face": "W(110)", "about": "Part of a network of reactions for the thermal atomic layer deposition of W on itself. The slab was cut from the crystal at rev-vdW-DF2's lattice (a = 3.172 Å), and is 6.7 Å thick, with its lowest 50% of atoms held. In rev-vdW-DF2's tests of this slab with Cl, CO and an adatom, a finer k-mesh than the energies' moved an energy of adsorption by up to 0.04 eV (2.1%), a wider cell (where the site was the same) by 0.010 eV (0.5%), and more held layers by 0.02 eV (0.8%), where the percentages are of those energies' mean size.", "method": "Plane-wave PAW DFT in our DFT code. rev-vdW-DF2 made the structures and vibrations, from starts that learned potentials proposed, and r²SCAN+rVV10, optB88-vdW and RPBE are single points on those structures. optB88-vdW is close kin to rev-vdW-DF2, so their agreement shows little, and RPBE has no dispersion, so it binds large fragments too weakly. A star marks what is adsorbed. Each fragment is alone in its cell on a clean face, where a film that grows is crowded and rough. Energies are electronic, with no zero-point energy unless they say so. The slab is W64, with its lowest 32 atoms held, in a cell of 1.14 nm² by 25 Å, with a dipole correction. Its k-mesh is 3×3 for structures and 3×3 for energies, which are extrapolated from a Gaussian smearing of 0.2 eV. Each energy had a search for lower electronic states. rev-vdW-DF2's also tested for a magnet, and the other methods have spin only where it found one. Wavenumbers are with the slab held still, so by the reduced mass the stretch of a bond to one of its atoms is too low, by up to about half where that atom is much the lighter. Reactants and products are each at their lowest found, and apart, from runs that aren't among those timed here. For a metal complex that any cycle doses, a whole silane, H2, O2, O3 and N2O, that is only among the forms in which it lands from the gas. Atoms count as bonded within 1.22 times the sum of their covalent radii plus 0.1 Å, and hollows of different stacking aren't told apart.", "search": "The learned potential PET-MAD began 36 scans and 80 guesses with the bonds half made, and refined the lowest, which it also tried at 24 other places. Another learned potential climbed from 32 copies of the lowest tops. DFT tried 3 of the lowest paths, and a lower one may exist. Moves between sites and conformers are taken to be faster than the step. One calculator jumped between all these structures, which is the likely cause of any warning on its trajectory's energy.", "known_errors": ["Against 15 barriers of small molecules on Ru, Rh, Ir and NiAl, derived from measurements (three are those of functionals that match molecular beams, one of them RPBE), the mean absolute error was 0.41 eV (46% of the mean size) in rev-vdW-DF2, 0.50 (55%) in r²SCAN+rVV10, 0.35 (39%) in optB88-vdW and 0.16 (18%) in RPBE. On average rev-vdW-DF2 put the 7 from the gas 0.56 eV (77%) too low, the 5 splittings on the surface 0.29 eV (31%) too low and the 3 recombinations 0.28 eV (22%) too high. In rev-vdW-DF2, 29 differences between them of over 0.2 eV (0.87 on average) were 58% off, and 86% had the right sign. So rev-vdW-DF2 missed our pass mark (0.2 eV and 25%, with differences under 50% off and 85% right in sign). RPBE met it. Trends between faces are barely tested. No measured case had a halogen, a precursor or a large ligand, or was on Mo or a silicide.", "A random 162 steps were searched again on PET-MAD alone, about three times as hard and from another seed. In rev-vdW-DF2 its top was over 0.1 eV lower (about 14% of a typical barrier) in 24, and that much higher in 11. Only 10 of the lower ones were converged saddles that lead to the products, and those were at most 0.5 eV lower.", "As a test of the program alone, VASP made r²SCAN+rVV10 single points on the same structures for 1099 steps of smaller fragments without spin. Its barriers differed from our DFT code's by a mean 0.004 eV (0.6% of their mean size), and by at most 0.03."], "outcome": "The top is a saddle that was converged on DFT's forces, with a negative curvature along its mode. DFT relaxations from its two sides gave the structures before and after it. Those could stop at 0.05 eV/Å, so either may be a shelf and no true minimum.", "top_above_the_reactants_eV": {"rev-vdW-DF2": 1.04, "r²SCAN+rVV10": 1.09, "optB88-vdW": 1.05, "RPBE": 1.07, "range": "0.05 eV, 5% of their mean size (0.05 eV without RPBE)"}, "reaction_energy_eV": {"rev-vdW-DF2": 0.26, "r²SCAN+rVV10": 0.2, "optB88-vdW": 0.27, "RPBE": 0.28, "range": "0.08 eV, 32% of their mean size (0.07 eV without RPBE)", "signs": "agree"}, "rates": {"about": "By transition-state theory, at kT/h over the highest in free energy of the top and the two sides, with no tunnelling, diffusion or count of equivalent paths. Where two fragments meet, a constant is per site, and is to be multiplied by both coverages. The adsorbate's atoms vibrate harmonically on a rigid slab, with imaginary modes and those under 50 cm⁻¹ raised to that, which understates the entropy of what is loosely bound.", "°C": [200, 300, 400], "forward": {"rev-vdW-DF2_zero_point_change_to_the_top_eV": -0.05, "rev-vdW-DF2_prefactor_over_the_top_at_300_°C_per_s": "3.9e+12", "log10_rate_constant_per_s": {"rev-vdW-DF2": [2.1, 3.9, 5.2], "r²SCAN+rVV10": [1.5, 3.5, 4.8], "optB88-vdW": [1.9, 3.8, 5.1], "RPBE": [1.7, 3.6, 4.9], "range": [0.6, 0.4, 0.4], "range_without_RPBE": [0.6, 0.4, 0.4]}}, "backward": {"rev-vdW-DF2_zero_point_change_to_the_top_eV": -0.14, "rev-vdW-DF2_prefactor_over_the_top_at_300_°C_per_s": "9.2e+12", "log10_rate_constant_per_s": {"rev-vdW-DF2": [6.2, 7.4, 8.3], "r²SCAN+rVV10": [5.0, 6.5, 7.5], "optB88-vdW": [6.2, 7.4, 8.3], "RPBE": [6.0, 7.3, 8.2], "range": [1.2, 0.9, 0.8], "range_without_RPBE": [1.2, 0.9, 0.8]}}}, "in_rev-vdW-DF2": {"apart": {"H2*": "H to 1 W (×2)", "O*": "O to 3 W", "H*": "H to 3 W", "OH*": "O to 3 W"}, "along_the_path": {"before": {"eV_against_the_top_on_the_structures_mesh": -1.03, "parting_H1–H2_Å": 0.86, "forming_H1–O3_Å": 2.63, "bonded": "H to 1 W (×2); O to 3 W"}, "top": {"eV_against_the_top_on_the_structures_mesh": 0.0, "parting_H1–H2_Å": 1.17, "forming_H1–O3_Å": 1.13, "bonded": "H to 1 W; O to 3 W"}, "after": {"eV_against_the_top_on_the_structures_mesh": -0.76, "parting_H1–H2_Å": 3.19, "forming_H1–O3_Å": 0.97, "bonded": "H to 3 W; O to 3 W"}}, "at_the_top": {"bonds_to_the_slab_Å": {"H2–W(s)": [1.84], "O3–W(s)": [2.14, 2.21, 2.21]}, "own_bonds_Å": {"H1–O3": 1.13}, "bader_charge_e": -1.11, "bader_charges_e": {"H1": 0.49, "H2": -0.41, "O3": -1.19}, "work_function_eV": {"clean": 5.02, "with_it": 5.0}, "d_band_centre_of_the_bonded_atoms_when_clean_eV": 0.0, "largest_move_of_a_slab_atom_Å": 0.14, "wavenumbers_cm-1": "819i 217 283 442 454 877 981 1158 1709", "structure_Å": "H1 0.00 0.00 1.73; H2 0.95 -0.67 1.82; O3 -0.87 0.62 1.36; W(s) 1.51 -1.07 0.12; W(s) -1.32 -1.07 0.01; W(s) -2.25 1.59 0.03; W(s) 0.57 1.60 0.01"}}, "run_times": ["a search for a fragment's poses with the learned potential PET-MAD (66 atoms): 167 s on 16 vCPUs (AMD EPYC).", "a search for a step's saddles with the learned potential PET-MAD (67 atoms): 1,970 s on 16 vCPUs (Intel Xeon).", "rev-vdW-DF2 search for a saddle and its ends in our DFT code, with the learned potential PET-MAD choosing the steps, 2 runs (67 atoms): 1,244 to 4,588 s each on 16 vCPUs (AMD EPYC, Intel Xeon).", "rev-vdW-DF2 relaxation of a slab in our DFT code (64 atoms): 78 s on 16 vCPUs (Intel Xeon).", "rev-vdW-DF2 single point on a slab in our DFT code, with a search for lower electronic states, 3 runs (64 to 67 atoms): 122 to 965 s each on 16 vCPUs (AMD EPYC, Intel Xeon).", "r²SCAN+rVV10 single point on a slab in our DFT code, with a search for lower electronic states, 2 runs (64 to 67 atoms): 151 to 178 s each on 16 vCPUs (AMD EPYC).", "optB88-vdW single point on a slab in our DFT code, with a search for lower electronic states, 2 runs (64 to 67 atoms): 45 to 54 s each on 16 vCPUs (AMD EPYC).", "RPBE single point on a slab in our DFT code, with a search for lower electronic states, 2 runs (64 to 67 atoms): 29 to 47 s each on 16 vCPUs (AMD EPYC).", "searches for saddles and their ends with a learned potential, and not DFT (67 atoms): 18 s on one shared H100.", "rev-vdW-DF2 force constants of an adsorbate by finite differences in our DFT code (67 atoms): 446 s on 16 vCPUs (AMD EPYC)."]}